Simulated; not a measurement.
{"formula": "Na2EuIO6", "space_group": "P2_1/c", "property": "band gap", "method": {"name": "HSE06, without phonons or spin–orbit coupling", "program": "dft", "known_error": "We have no test on trivalent europium, whose empty 4f level may set the gap, and in our tests on three chalcogenides of divalent europium, whose gaps start from 4f levels, HSE06 was 1 to 1.5 eV narrower than the measured gap."}, "notes": ["The least direct gap is taken within one spin.", "HSE06's band edges were sought on its k-mesh, at points where the ground state's bands lie at or near their edges, and where its own levels pointed to a narrower gap. So a place that symmetry doesn't fix is usually taken from those bands, and is only rough.", "HSE06 with spin–orbit coupling isn't set up here for magnets.", "Spin–orbit coupling, which is left out, splits a partly filled f shell, and may change this gap markedly.", "Coordinates of k are in the reciprocal axes of the conventional cell.", "The remaining notes are on the crystal's structure and ground state.", "r²SCAN puts Eu's filled 4f levels too high, which narrows the gap of a compound of divalent Eu or closes it, and its volume can be 5% too small. It also binds trivalent Eu too weakly, by about 0.6 eV for each Eu atom beyond its usual error, in our test against measurement.", "r²SCAN can choose the wrong magnetic order, or give one to a crystal that really has none."], "caution": "The crystal's structure or ground state is in some doubt; see the notes after the results.", "values": {"band_gap_eV": 3.21, "gap_type": "indirect", "valence_top_at": "zone-boundary point k = (0.5, 0, 0)", "conduction_bottom_at": "near k = (0.47, 0.4, −0.84)", "least_direct_gap_eV": 3.27, "least_direct_gap_at": "zone-boundary point k = (0.5, 0, 0)", "band_gap_with_spin_orbit_eV": null}, "structure": {"cell": {"a": 5.62, "b": 5.733, "c": 9.795, "beta": 124.88}, "sites": [["Na", "4e", 0.2572, 0.0402, 0.7471], ["Eu", "2a", 0, 0, 0], ["I", "2d", 0.5, 0, 0.5], ["O", "4e", 0.181, 0.0395, 0.278], ["O", "4e", 0.273, 0.6822, 0.0438], ["O", "4e", 0.3865, 0.2312, 0.0592]], "relaxed_in": "r²SCAN", "starting_structure": "a guess, made by putting other elements into another crystal's structure, and relaxing or resizing it with learned potentials"}, "ground_state": {"method": "r²SCAN", "program": "dft", "energy_above_hull_meV_per_atom": 0, "band_gap_eV": 0.43, "band_gap_with_spin_orbit_eV": 0.43, "magnetic_order": "ferromagnetic"}, "notes_on_the_results": {"notes": ["Both edges belong to the majority spin.", "The remaining notes are on the crystal's structure and ground state.", "Its Eu has a moment of about 6 μB, which marks it as trivalent, or nearly so. The real trivalent ion has no moment in its ground state, since its orbital moment, which is left out here, cancels its spin. r²SCAN also puts its one empty majority-spin 4f level at or just above the Fermi level, which closes any real gap or makes it far too narrow."]}, "run_times": {"this_property": ["HSE06 single point with band energies (20 atoms, 36 k-points, bands at 7 k-points, spin-polarised): 97 s on 16 vCPUs (Intel Xeon)."]}}